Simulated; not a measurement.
{"formula": "Sr2InTeO6", "space_group": "P2_1/c", "property": "electric field gradients and quadrupole couplings", "method": {"name": "r²SCAN", "program": "dft", "known_error": "In our tests on 74 crystals, 83 quadrupole couplings of various elements lay typically 10% from the measured ones, and within 25% four times in five, though small ones can be far off."}, "notes": ["The gradients are for atoms at rest. Vzz is the tensor's principal value of largest size. A coupling is the size of eQVzz/h, for the isotope's tabulated quadrupole moment Q (Stone, IAEA, INDC(NDS)-0833, 2021). A site's number counts its element's sites in the structure's order.", "Spin–orbit coupling is left out, which can move the gradients at and beside In and Te. In our tests it moved some heavy elements' by next to nothing, and Bi's in Bi₂Se₃ by over half."], "caution": "Some of these results are doubtful; see the notes after them.", "values": {"sites": {"Sr": {"Vzz_1e21_V_per_m2": -4.61, "asymmetry": 0.4, "isotope": "87Sr", "quadrupole_coupling_size_MHz": 34.0, "highest_NQR_line_MHz": 5.6}, "In": {"Vzz_1e21_V_per_m2": 1.06, "asymmetry": 0.33, "Vzz_axis": "at 61° to its shortest bond (to O)", "isotope": "115In", "quadrupole_coupling_size_MHz": 19.8, "highest_NQR_line_MHz": 3.27}, "Te": {"Vzz_1e21_V_per_m2": -0.65, "asymmetry": 0.76}, "O1": {"Vzz_1e21_V_per_m2": 11.4, "asymmetry": 0.02, "isotope": "17O", "quadrupole_coupling_size_MHz": 7.09, "highest_NQR_line_MHz": 2.13}, "O2": {"Vzz_1e21_V_per_m2": 11.4, "asymmetry": 0.05, "isotope": "17O", "quadrupole_coupling_size_MHz": 7.06, "highest_NQR_line_MHz": 2.12}, "O3": {"Vzz_1e21_V_per_m2": 11.3, "asymmetry": 0.05, "isotope": "17O", "quadrupole_coupling_size_MHz": 7.02, "highest_NQR_line_MHz": 2.1}}}, "structure": {"cell": {"a": 5.798, "b": 5.856, "c": 10.049, "beta": 125.15}, "sites": [["Sr", "4e", 0.258, 0.0353, 0.75], ["In", "2a", 0, 0, 0], ["Te", "2d", 0.5, 0, 0.5], ["O", "4e", 0.1835, 0.0203, 0.2588], ["O", "4e", 0.2619, 0.7064, 0.0388], ["O", "4e", 0.3371, 0.2225, 0.041]], "relaxed_in": "r²SCAN", "starting_structure": "a calculated one from the Alexandria database"}, "ground_state": {"method": "r²SCAN", "program": "dft", "energy_above_hull_meV_per_atom": 102, "magnetic_order": "none"}, "notes_on_the_results": {"notes": ["At In, a coarser mesh of k-points changes the gradient by 9%.", "By Löwdin's projections, In's p orbital along the axis of Vzz holds 0.41 electrons, and the two across it 0.42 each on average. These counts move charge from anions to cations, so they compare only between sites with like neighbours, and to about 0.03 electron. In our tests an imbalance of under 0.2 electron followed the gradient poorly.", "At Sr, Te, O1, O2 and O3, a coarser mesh of k-points may change the gradient by up to a quarter, or by 0.04 × 10²¹ V/m² where it is small.", "The remaining notes are on the crystal's structure and ground state.", "By the formula's charges, its Te has a partly filled s shell, so in the real crystal those ions may split into two valences and open a gap. In our tests BaBiO₃, SrBiO₃ and BiO₂ were metals with one Bi site, but had gaps in lower forms with two."]}, "run_times": {"this_property": ["r²SCAN single point with electric field gradients, 2 runs (20 atoms): 16 s (336 k-points) and 31 s (672 k-points) on 16 vCPUs (AMD EPYC).", "r²SCAN single point (20 atoms, 336 k-points): 23 s on 16 vCPUs (AMD EPYC).", "Together these used 19 vCPU-minutes."]}}